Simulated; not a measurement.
{"formula": "CaCoP2O7", "space_group": "P2_1/c", "property": "electric field gradients and quadrupole couplings", "method": {"name": "r²SCAN+U (U = 2.3 eV on Co)", "program": "dft", "known_error": "In our tests on 74 crystals, none a known magnet or with a U, 83 quadrupole couplings lay typically 10% from the measured ones, but small ones can be far off, and in four salts with nearly degenerate d orbitals Fe's Mössbauer splittings were mostly 1.6 to 3 times too large."}, "notes": ["The gradients are for atoms at rest. Vzz is the tensor's principal value of largest size. A coupling is the size of eQVzz/h, for the isotope's tabulated quadrupole moment Q (Stone, IAEA, INDC(NDS)-0833, 2021). A site's number counts its element's sites in the structure's order.", "The gradients are those of the magnetic state, whose order, uneven filling of the orbitals or slight distortion can give a site a gradient or an asymmetry that the structure's symmetry forbids. Where it makes a site's atoms differ, the largest is given. An NQR line leaves out the hyperfine field of that order, which would split it.", "The remaining notes are on the crystal's structure and ground state.", "In our tests on oxides, the gap in r²SCAN with a U missed measured ones by 0.5 eV on average, and was about as often too wide as too narrow.", "r²SCAN+U can choose the wrong magnetic order, or give one to a crystal that really has none."], "caution": "Some of these results are doubtful; see the notes after them.", "structure": {"cell": {"a": 5.192, "b": 8.115, "c": 13.513, "beta": 111.69}, "sites": [["Ca", "4e", 0.0147, 0.184, 0.227], ["Co", "4e", 0.2829, 0.6424, 0.6019], ["P", "4e", 0.33, 0.2093, 0.0227], ["P", "4e", 0.4261, 0.0239, 0.6706], ["O", "4e", 0.1136, 0.1952, 0.9108], ["O", "4e", 0.198, 0.041, 0.7146], ["O", "4e", 0.2462, 0.1083, 0.1021], ["O", "4e", 0.3108, 0.6171, 0.7643], ["O", "4e", 0.3143, 0.1007, 0.5529], ["O", "4e", 0.3724, 0.6711, 0.4659], ["O", "4e", 0.5027, 0.6528, 0.1577]], "relaxed_in": "r²SCAN+U (U = 2.3 eV on Co)", "starting_structure": "a guess, made by putting other elements into another crystal's structure, and relaxing or resizing it with learned potentials"}, "values": {"sites": {"Ca": {"Vzz_1e21_V_per_m2": 1.23, "asymmetry": 0.55, "isotope": "43Ca", "quadrupole_coupling_size_MHz": 1.21, "highest_NQR_line_MHz": 0.252}, "Co": {"Vzz_1e21_V_per_m2": -7.88, "asymmetry": 0.88, "Vzz_axis": "at 77° to its shortest bond (to O)", "isotope": "59Co", "quadrupole_coupling_size_MHz": 80.0, "highest_NQR_line_MHz": 15.7}, "P1": {"Vzz_1e21_V_per_m2": 4.89, "asymmetry": 0.37}, "P2": {"Vzz_1e21_V_per_m2": 4.98, "asymmetry": 0.24}, "O1": {"Vzz_1e21_V_per_m2": 8.57, "asymmetry": 0.39, "isotope": "17O", "quadrupole_coupling_size_MHz": 5.3, "highest_NQR_line_MHz": 1.55}, "O2": {"Vzz_1e21_V_per_m2": 7.73, "asymmetry": 0.21, "isotope": "17O", "quadrupole_coupling_size_MHz": 4.78, "highest_NQR_line_MHz": 1.42}, "O3": {"Vzz_1e21_V_per_m2": 8.26, "asymmetry": 0.55, "isotope": "17O", "quadrupole_coupling_size_MHz": 5.11, "highest_NQR_line_MHz": 1.46}, "O4": {"Vzz_1e21_V_per_m2": 7.94, "asymmetry": 0.37, "isotope": "17O", "quadrupole_coupling_size_MHz": 4.92, "highest_NQR_line_MHz": 1.44}, "O5": {"Vzz_1e21_V_per_m2": 12.6, "asymmetry": 0.56, "isotope": "17O", "quadrupole_coupling_size_MHz": 7.81, "highest_NQR_line_MHz": 2.22}, "O6": {"Vzz_1e21_V_per_m2": 8.88, "asymmetry": 0.57, "isotope": "17O", "quadrupole_coupling_size_MHz": 5.5, "highest_NQR_line_MHz": 1.56}, "O7": {"Vzz_1e21_V_per_m2": 8.82, "asymmetry": 0.5, "isotope": "17O", "quadrupole_coupling_size_MHz": 5.46, "highest_NQR_line_MHz": 1.57}}}, "ground_state": {"method": "r²SCAN+U", "program": "dft", "energy_above_hull_meV_per_atom": 0, "magnetic_order": "antiferromagnetic", "kind_of_order_is_decided_in_this_method": false}, "notes_on_the_results": {"notes": ["By Löwdin's projections, Co's d orbitals hold 7.20 electrons, and dxy + dx²−y² − (dxz + dyz)/2 − dz² is −0.22, with z along the axis of Vzz. These counts move charge from anions to cations, so they compare only between sites with like neighbours, and to about 0.03 electron. A positive imbalance makes Vzz more positive, but uneven p orbitals, which aren't counted, often outweigh it.", "Where the asymmetry is near 1, Vzz's sign and axis say little.", "The remaining notes are on the crystal's structure and ground state.", "The magnetic order is undecided, since the lowest states are too close to rank with confidence.", "The electrons with a U may settle in several states, and this is the lowest that a search found in this cell."]}, "run_times": {"this_property": ["r²SCAN+U single point with electric field gradients (44 atoms, 72 k-points, spin-polarised): 2.8 min on 16 vCPUs (Intel Xeon).", "r²SCAN+U single point (44 atoms, 72 k-points, spin-polarised): 2.6 min on 16 vCPUs (AMD EPYC).", "Together these used 87 vCPU-minutes."]}}